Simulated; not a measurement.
{"formula": "TiRhAl", "space_group": "P-62m", "property": "plasma frequency and Fermi velocity", "method": {"name": "r²SCAN", "program": "The DFT code and BoltzTraP2 26.3.1", "known_error": "In our tests on 28 metals, its plasma frequencies missed the measured ones by 13% in the median and were mostly too high, most of all in the magnets Fe and FeSn, at 1.7 and 2.6 times the measured."}, "notes": ["BoltzTraP2 interpolated the bands from 144 irreducible k-points. The sums over the Fermi surface are at 300 K, without spin–orbit coupling. The plasma frequency is Drude's, unscreened. All electrons are taken to have one mean free path λ, which isn't calculated. Correlations that make electrons heavier are left out."], "structure": {"cell": {"a": 7.248, "c": 2.96}, "sites": [["Ti", "3f", 0.3841, 0, 0], ["Rh", "1a", 0, 0, 0], ["Rh", "2d", "1/3", "2/3", 0.5], ["Al", "3g", 0.7165, 0, 0.5]], "relaxed_in": "r²SCAN", "starting_structure": "a calculated one from the Open Quantum Materials Database"}, "values": {"plasma_frequency_eV": 1.55, "rms_fermi_velocity_1e5_m_per_s": 2.15, "resistivity_times_mean_free_path_1e-16_ohm_m2": 50.5, "lowest_plasma_frequency_eV": 1.53, "highest_plasma_frequency_eV": 1.6, "resistivity_times_mean_free_path_along_best_axis_1e-16_ohm_m2": 49.2, "resistivity_times_mean_free_path_along_worst_axis_1e-16_ohm_m2": 51.2}, "ground_state": {"method": "r²SCAN", "program": "dft", "energy_above_hull_meV_per_atom": 57, "magnetic_order": "none"}, "notes_on_the_results": {"notes": ["The plasma frequency is 1.53 eV in the ab plane and 1.60 along c, with a root mean square of 1.55. On their own k-mesh, these sums have 0.30 states per eV and atom at the Fermi level.", "The resistivity times λ is 51.2 × 10⁻¹⁶ Ω m² in the ab plane and 49.2 along c, with a harmonic mean of 50.5."]}, "run_times": {"this_property": ["r²SCAN single point with band energies, 2 runs (9 atoms, 468 k-points): 32 s (bands at 72 k-points) and 42 s (bands at 144 k-points) on 4 vCPUs (Intel Xeon).", "r²SCAN single point with band energies (9 atoms, 468 k-points, bands at 320 k-points): 11 s on 16 vCPUs (AMD EPYC).", "BoltzTraP2, band interpolation and Boltzmann transport, 2 runs (9 atoms, 7 bands): 3 s (72 irreducible k-points) and 4 s (144 irreducible k-points) on 4 vCPUs (AMD EPYC).", "Together these used 8.3 vCPU-minutes."]}}